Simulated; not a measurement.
{"formula": "BiAuF6", "space_group": "P4_12_12", "property": "relaxed structure and formation energy", "method": {"name": "r²SCAN", "program": "dft", "known_error": "On layered and molecular crystals in our tests, it missed measured formation enthalpies by 0.09 eV per atom on average, and without dispersion forces made volumes 4% too large. Its competing phases and elements may have used any of our builds. Put on one zero, their energies agreed within 0.13 meV per atom in nine of ten, but about one magnetic run in fifty ended in another state."}, "notes": ["The values with spin–orbit coupling rest on a further run, with no atom moved. All the others leave it out. In our tests on four compounds of Pb, formation energies lay 0.12 eV per atom below measured enthalpies on average without the coupling, and 0.03 below with it.", "The hull is built from a list of measured and predicted phases of these elements, in the same method. Most of those were relaxed by a learned potential and then loosely by DFT, which in a few left the potential's cell as it was.", "In our tests the cohesive energies of 22 transition metals missed by 0.4 eV per atom on average, and a compound carries its elements' errors in proportion.", "Without spin–orbit coupling, which lowers free atoms of Tl, Pb, Bi and Po, the cohesive energy is too high.", "A label such as F1 counts that element's sites, in the structure's order.", "The formation energy is relative to rhombohedral Bi, fcc Au and F₂ molecules.", "Our list of phases has no other structure of this formula, so none was compared.", "In our tests on compounds of Rh, Ir, Pd, Pt or Au with oxygen or a halogen, the gap in r²SCAN was typically 30 to 50% narrower than HSE06's, which may itself be too wide."], "caution": "Some of these results are doubtful; see the notes after them.", "structure": {"cell": {"a": 5.905, "c": 29.665}, "sites": [["Bi", "8b", 0.1043, 0.3874, 0.2705], ["Au", "8b", 0.0126, 0.7488, 0.6389], ["F", "4a", 0.1063, 0.1063, 0], ["F", "4a", 0.7248, 0.7248, 0], ["F", "8b", 0.0504, 0.5093, 0.1007], ["F", "8b", 0.0736, 0.0163, 0.6744], ["F", "8b", 0.0967, 0.8806, 0.9142], ["F", "8b", 0.0965, 0.2967, 0.7558], ["F", "8b", 0.0977, 0.4193, 0.1909]], "relaxed_in": "r²SCAN", "before_relaxation": {"source": "a guess, made by putting other elements into another crystal's structure, and relaxing or resizing it with learned potentials", "space_group": "P4_12_12", "cell": {"a": 6.039, "c": 28.981}, "sites": [["Bi", "8b", 0.1458, 0.347, 0.269], ["Au", "8b", 0.0086, 0.7992, 0.6366], ["F", "4a", 0.0893, 0.0893, 0], ["F", "4a", 0.6732, 0.6732, 0], ["F", "8b", 0.0267, 0.456, 0.0968], ["F", "8b", 0.0466, 0.0652, 0.6731], ["F", "8b", 0.0602, 0.8495, 0.9154], ["F", "8b", 0.0693, 0.3583, 0.7532], ["F", "8b", 0.1391, 0.3558, 0.1873]]}}, "values": {"formation_energy_eV_per_atom": -1.902, "energy_above_hull_meV_per_atom": 0, "cohesive_energy_eV_per_atom": 3.27, "band_gap_eV": 1.88, "gap_is_direct": false, "least_direct_gap_eV": 1.89, "density_g_per_cm3": 6.68, "volume_Å3_per_atom": 16.16, "magnetic_order": "none", "formation_energy_with_spin_orbit_eV_per_atom": -1.84, "band_gap_with_spin_orbit_eV": 1.89, "least_direct_gap_with_spin_orbit_eV": 1.89, "dimensions_of_bonding": 2, "is_polar": false, "nearest_neighbours_Å": {"Au–F": 1.93, "Bi–F": 2.2}, "neighbours": {"Bi": "8 F at 2.20 to 2.65 Å [distorted BiF₈ triangular dodecahedron]", "Au": "4 F (2 at 1.93, 1 at 1.94 and 1 at 1.95 Å) [AuF₄ square]", "F1, F2 and F6": "2 Bi at 2.20 to 2.25 Å (144 to 165° apart)", "F3, F4 and F5": "1 Au at 1.93 to 1.94 Å and 1 Bi at 2.52 to 2.65 Å (Au–F–Bi 105 to 131°)", "F7": "1 Au at 1.95 Å and 1 Bi at 2.37 Å (Au–F–Bi 139°)"}, "shortest_distances_of_other_pairs_Å": {"Bi–Au": 3.66}, "lowest_mixture_of_other_formulas": [{"formula": "Bi2Au5F21", "space_group": "P4_12_12", "share_of_atoms": 0.7, "formation_energy_eV_per_atom": -1.594}, {"formula": "BiF3", "space_group": "Pnma", "share_of_atoms": 0.3, "formation_energy_eV_per_atom": -2.612, "structure_is_from": "the Materials Project"}], "energy_above_that_mixture_meV_per_atom": -3}, "notes_on_the_results": {"notes": ["DFT reaches this structure both by itself and after a learned potential has taken the relaxation's first steps. No distortion of lower symmetry was looked for, except any that an order of spins or orbitals brings, so the crystal may be unstable against one.", "The crystal's relaxation moved far from the starting structure.", "Through its 8 F, Bi shares an edge with 1 Au, and corners with 4 Bi and 2 Au. Through its 4 F, Au shares an edge with 1 Bi, and corners with 2 Bi.", "The strongest bonds, judged by their lengths, form layers, and the shortest contact between those is Bi–F at 2.62 Å. The longer bonds between the layers would make it count as three-dimensional if all were about 0.1 Å shorter, so calling it layered says little about how firmly the layers hold.", "No moments survive from a start with parallel spins.", "The band gap is indirect, from Γ to M. The least direct gap lies at Γ."]}, "run_times": {"relaxation_and_ground_state": ["The learned potential PET-MAD, first guess at the structure, which DFT may not use (64 atoms): 23 s on 4 vCPUs (AMD EPYC).", "r²SCAN single point, 3 runs (64 atoms, 16 k-points): from 38 s to 57 s (spin-polarised) on 16 vCPUs (Intel Xeon), summing to 2.5 min.", "r²SCAN relaxation, 3 runs (64 atoms): from 59 s (16 k-points, 7 steps) to 79 s (16 k-points, 8 steps) on 16 vCPUs (Intel Xeon), summing to 3.3 min.", "r²SCAN single point with band energies, 2 runs (64 atoms, 16 k-points): 63 s (bands at 26 k-points) and 3.3 min (bands at 24 k-points) on 16 vCPUs.", "r²SCAN+SOC single point with band energies (64 atoms, 16 k-points, bands at 11 k-points): 8.2 min on 16 vCPUs (Intel Xeon).", "Together these used 4.9 vCPU-hours."]}}